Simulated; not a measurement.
{"formula": "Mg8IrGe2", "space_group": "C2/m", "property": "plasma frequency and Fermi velocity", "method": {"name": "r²SCAN", "program": "The DFT code and BoltzTraP2 26.3.1", "known_error": "In our tests on 28 metals, its plasma frequencies missed the measured ones by 13% in the median and were mostly too high, most of all in the magnets Fe and FeSn, at 1.7 and 2.6 times the measured."}, "notes": ["BoltzTraP2 interpolated the bands from 783 irreducible k-points. The sums over the Fermi surface are at 300 K, without spin–orbit coupling. The plasma frequency is Drude's, unscreened. All electrons are taken to have one mean free path λ, which isn't calculated. Correlations that make electrons heavier are left out."], "values": {"plasma_frequency_eV": 3.06, "rms_fermi_velocity_1e5_m_per_s": 5.84, "resistivity_times_mean_free_path_1e-16_ohm_m2": 32.8, "lowest_plasma_frequency_eV": 2.04, "highest_plasma_frequency_eV": 3.57, "resistivity_times_mean_free_path_along_best_axis_1e-16_ohm_m2": 25.5, "resistivity_times_mean_free_path_along_worst_axis_1e-16_ohm_m2": 62.5}, "structure": {"cell": {"a": 15.661, "b": 4.45, "c": 6.666, "beta": 113.76}, "sites": [["Mg", "4i", 0.0957, 0, 0.4333], ["Mg", "4i", 0.1603, 0, 0.9383], ["Mg", "4i", 0.3183, 0, 0.7314], ["Mg", "4i", 0.4751, 0, 0.1964], ["Ir", "2a", 0, 0, 0], ["Ge", "4i", 0.321, 0, 0.3173]], "relaxed_in": "r²SCAN", "starting_structure": "a calculated one from the Alexandria database"}, "ground_state": {"method": "r²SCAN", "program": "dft", "energy_above_hull_meV_per_atom": 82, "magnetic_order": "none"}, "notes_on_the_results": {"notes": ["The plasma frequency is 3.57 eV along b, 3.36 at 12° from a and 2.04 at 12° from the normal to the ab plane, with a root mean square of 3.06. On their own k-mesh, these sums have 0.20 states per eV and atom at the Fermi level.", "The resistivity times λ is 25.5 × 10⁻¹⁶ Ω m² along b, 27.6 at 9° from a and 62.5 at 9° from the normal to the ab plane, with a harmonic mean of 32.8."]}, "run_times": {"this_property": ["r²SCAN single point with band energies, 5 runs (11 atoms, 243 k-points): from 10 s (bands at 112 k-points) to 21 s (bands at 783 k-points) on 16 vCPUs (AMD EPYC), summing to 78 s.", "BoltzTraP2, band interpolation and Boltzmann transport, 3 runs (11 atoms, 5 bands): from 5 s (282 irreducible k-points) to 8 s (783 irreducible k-points) on 4 vCPUs (AMD EPYC), summing to 19 s.", "Together these used 22 vCPU-minutes."]}}